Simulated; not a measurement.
{"formula": "Tl2AgCdBr5", "space_group": "Cmc2_1", "property": "Bader charges", "method": {"name": "r²SCAN+rVV10, with Bader's analysis of the density", "program": "our DFT code", "known_error": "In our tests on over 100 crystals, our DFT code's and VASP's mean charges of an element differed by 0.01 e in the median, and by about 0.3 e at most, in perchlorates, where our DFT code's match a calculation with all the electrons."}, "notes": ["Sites are numbered by element in the order of the structure's list, and are given only where an element's atoms differ by 0.05 e or more.", "A Bader charge is not an oxidation state: in a salt it's usually smaller, and in an alloy it also counts how the atoms share the space.", "Our own script averages the atoms' charges, and gives any maximum of the density on a bond between two like atoms of a non-metal or metalloid to those atoms.", "The values leave out spin–orbit coupling.", "The remaining notes are on the crystal's structure and ground state.", "r²SCAN+rVV10 puts Cu's and Ag's filled d levels too high, so such a compound's gap is typically 1 to 2 eV too narrow, and can close."], "caution": "The crystal's structure or ground state is in some doubt; see the notes after the results.", "values": {"mean_charges_e": {"Tl": 0.69, "Ag": 0.47, "Cd": 1.09, "Br": -0.59}, "charges_of_unlike_sites_e": {"Br1": -0.52, "Br2": -0.61, "Br3": -0.61, "Br4": -0.62, "Br5": -0.58}, "mean_basin_volumes_Å3": {"Tl": 30.4, "Ag": 22.7, "Cd": 17.5, "Br": 33.4}}, "structure": {"cell": {"a": 4.202, "b": 18.492, "c": 13.799}, "sites": [["Tl", "4a", 0, 0.1091, 0], ["Tl", "4a", 0, 0.1356, 0.3779], ["Ag", "4a", 0, 0.4797, 0.2394], ["Cd", "4a", 0, 0.2064, 0.674], ["Br", "4a", 0, 0.0585, 0.6348], ["Br", "4a", 0, 0.2847, 0.0371], ["Br", "4a", 0, 0.3108, 0.3086], ["Br", "4a", 0, 0.3558, 0.6859], ["Br", "4a", 0, 0.491, 0.9219]], "relaxed_in": "r²SCAN+rVV10", "starting_structure": "a calculated one from the Alexandria database"}, "ground_state": {"method": "r²SCAN+rVV10", "program": "our DFT code", "energy_above_hull_meV_per_atom": 24, "magnetic_order": "none"}, "notes_on_the_results": {"notes": ["The remaining notes are on the crystal's structure and ground state.", "The crystal's relaxation moved far from the starting structure."]}, "run_times": {"this_property": ["Our DFT code, r²SCAN+rVV10 single point with Bader charges (18 atoms, 80 k-points): 33 s on 16 vCPUs (Intel Xeon)."]}}